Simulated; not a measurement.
{"formula": "LiSrTa2O6(OH)", "space_group": "Ama2", "property": "Seebeck coefficient against doping and temperature", "of": {"carriers": "holes"}, "method": {"name": "Boltzmann equation at a constant relaxation time, on HSE06's bands with spin–orbit coupling, as our own script fitted them to its levels and r²SCAN's", "program": "The DFT code and BoltzTraP2 26.3.1", "known_error": "In our only tests with gaps over 1 eV in r²SCAN, on three oxides and TiCoSb, whose gaps reach 2.2 eV, it fell short of all 14 measured coefficients, typically by a third. Our checks add no k-points between the lines that a note describes, so a value can occasionally be off by several times what they show, above all where many bands cross near an edge, as in a supercell."}, "notes": ["Each mass is that of one parabolic band with as many holes and the same conductivity or Seebeck coefficient.", "While one sign of carrier conducts, the coefficient depends on how the relaxation time changes with energy, and not on its length. The second set of values has scattering in proportion to the density of states, which in doped crystals missed measurements by more, nearly always falling short, and sometimes had the wrong sign.", "Doping only moves the Fermi level in the static crystal's bands, which is crude at 10²¹ per cm³. Phonon drag and polarons are left out, and whether the crystal can be so doped or so heated isn't calculated.", "The remaining notes are on the crystal's structure and ground state.", "The gap in r²SCAN is typically 20 to 30% too narrow, by our tests."], "caution": "Some of these results are doubtful; see the notes after them.", "structure": {"cell": {"a": 5.562, "b": 5.531, "c": 18.736}, "sites": [["Li", "4a", 0, 0, 0], ["Sr", "4b", 0.25, 0.2483, 0.2437], ["Ta", "4b", 0.25, 0.2489, 0.6316], ["Ta", "4b", 0.25, 0.2478, 0.8587], ["O", "4a", 0, 0, 0.1239], ["O", "4a", 0, 0, 0.346], ["O", "4a", 0, 0, 0.6433], ["O", "4a", 0, 0, 0.8323], ["O", "4b", 0.25, 0.2054, 0.9539], ["O", "4b", 0.25, 0.2311, 0.5242], ["O", "4b", 0.25, 0.2863, 0.7351], ["H", "4b", 0.25, 0.0777, 0.4992]], "relaxed_in": "r²SCAN", "starting_structure": "a calculated one from the Materials Cloud three-dimensional crystals database, as copied in the data set Massive Atomic Diversity"}, "values": {"net_doping_per_cm3": [1e+18, 1e+19, 1e+20, 1e+21], "seebeck_coefficient_microvolt_per_K": {"300 K": [640, 442, 252, 106], "600 K": [762, 564, 368, 191], "900 K": [824, 625, 428, 238]}, "seebeck_coefficient_with_scattering_by_density_of_states_microvolt_per_K": {"300 K": [572, 374, 180, 40], "600 K": [679, 480, 285, 117], "900 K": [755, 557, 360, 181]}, "seebeck_coefficient_by_axis_microvolt_per_K": {"a": {"300 K": [638, 440, 249, 101], "600 K": [757, 559, 364, 187], "900 K": [820, 622, 424, 235]}, "b": {"300 K": [635, 437, 247, 106], "600 K": [763, 565, 370, 196], "900 K": [828, 630, 433, 244]}, "c": {"300 K": [810, 610, 398, 146], "600 K": [797, 598, 398, 188], "900 K": [816, 617, 418, 216]}}, "conductivity_over_relaxation_time_1e18_per_ohm_m_s": {"300 K": [0.016, 0.16, 1.5, 12], "600 K": [0.012, 0.12, 1.1, 10], "900 K": [0.0096, 0.096, 0.95, 8.9]}, "conductivity_over_relaxation_time_by_axis_1e18_per_ohm_m_s": {"a": {"300 K": [0.025, 0.25, 2.5, 19], "600 K": [0.018, 0.18, 1.8, 15], "900 K": [0.015, 0.15, 1.4, 13]}, "b": {"300 K": [0.021, 0.21, 2.1, 16], "600 K": [0.015, 0.15, 1.5, 13], "900 K": [0.013, 0.13, 1.3, 12]}, "c": {"300 K": [0.00093, 0.0094, 0.11, 2.1], "600 K": [0.0015, 0.015, 0.15, 1.6], "900 K": [0.0013, 0.013, 0.13, 1.2]}}, "fermi_level_below_the_valence_band_top_eV": {"300 K": [-0.13, -0.07, -0.01, 0.09], "600 K": [-0.33, -0.21, -0.09, 0.05], "900 K": [-0.56, -0.38, -0.2, 0.0]}, "conductivity_mass_in_electron_masses": {"300 K": [1.8, 1.8, 1.8, 2.3], "600 K": [2.4, 2.4, 2.5, 2.8], "900 K": [2.9, 2.9, 3.0, 3.2]}, "seebeck_mass_in_electron_masses": {"300 K": [3.1, 3.1, 3.2, 3.8], "600 K": [4.0, 4.0, 4.0, 4.4], "900 K": [4.3, 4.3, 4.3, 4.4]}, "highest_power_factor_over_relaxation_time_1e10_W_per_m_K2_s": {"300 K": 14, "600 K": 37, "900 K": 51}, "doping_at_that_power_factor_per_cm3": {"300 K": 7e+20, "600 K": 1e+21, "900 K": 1e+21}, "seebeck_coefficient_at_that_power_factor_microvolt_per_K": {"300 K": 124, "600 K": 191, "900 K": 238}, "gap_of_these_bands_eV": 3.87}, "ground_state": {"method": "r²SCAN", "program": "dft", "energy_above_hull_meV_per_atom": 19, "magnetic_order": "none"}, "notes_on_the_results": {"notes": ["The bands are r²SCAN's, corrected by a fit to HSE06's own levels at 36 k-points. Near the edges the fit misses a point that is left out of it by about 3 meV, on average.", "The bands have a gap of 3.87 eV, against a gap of 2.91 eV in r²SCAN with spin–orbit coupling.", "Within 0.3 eV of their top, the valence bands have maxima at Γ (one valley), at the zone-boundary point k = (0, 0, 1) (one valley, 0.04 eV lower), at the zone-boundary point k = (0, 0, 1) (one valley, 0.05 eV lower), at a point near k = (0, 0, 0.25) (2 valleys, in one spin–orbit branch, 0.20 eV lower) and further off at other points. Here k is in the reciprocal axes of the conventional cell. Valleys with a barrier of under 15 meV between them count as one. Where the coupling parts the spins, a valley that is named for a point may lie beside it. Where two bands cross, the interpolation can make the crossing look like a valley.", "The sums count the calculated bands' states within 1.2 eV of the band edges, with BoltzTraP2's limit on the Fermi function's argument (fd._FD_XMAX) set to 60. For the second set, our script finds the mean squared velocity at each energy in bins of 0.005 meV, on up to eight randomly shifted k-meshes.", "BoltzTraP2 interpolated the bands from 260 k-points that symmetry leaves distinct, and misses further points near the edges by about 1 meV. The crystal's lattice planes lie up to 9.4 Å apart, so each k-point near a band edge was put on a line of 12 across the zone, at right angles to those planes. As a check, the sums were repeated with lines of half as many, and with a Fourier series that is smoother from one line to the next, each time with other random shifts. That changes the given tables of Seebeck coefficients and conductivities by 1% or less, with a coefficient's size taken as at least 86 μV/K and at most 500.", "The values without an axis are for grains of all orientations side by side. It can conduct under 5% as well along c as it does at best, so the coefficient there is of little use.", "The highest power factor is sought among the dopings of 10¹⁷ to 10²¹ per cm³ that give the coefficient the carriers' own sign, and leave the Fermi level within 0.5 eV of the gap. At 600 and 900 K it is still rising at one of those limits."]}, "run_times": {"this_property": ["r²SCAN+SOC single point with band energies, 4 runs (24 atoms, 36 k-points): from 27 s (bands at 6 k-points) to 65 s (bands at 67 k-points) on 16 vCPUs (AMD EPYC), summing to 3.1 min.", "Gaussian-process model of a hybrid's correction to the bands, 3 runs: 1 to 2 s each on 4 vCPUs (Intel Xeon), summing to 5 s.", "HSE06+SOC single point with band energies, 3 runs (24 atoms, 15 k-points, light settings): from 90 s (bands at 9 k-points) to 1.9 min (bands at 12 k-points) on 32 vCPUs (AMD EPYC), summing to 5.0 min.", "r²SCAN+SOC single point with band energies, 2 runs (24 atoms, 36 k-points): 2.3 min (bands at 62 k-points) and 3.0 min (bands at 61 k-points) on 16 vCPUs (Intel Xeon).", "BoltzTraP2, band interpolation and Boltzmann transport, 3 runs (24 atoms, 34 bands): from 52 s (260 irreducible k-points) to 57 s (177 irreducible k-points) on 4 vCPUs (AMD EPYC), summing to 2.7 min.", "BoltzTraP2, band interpolation and search for valleys (24 atoms, 34 bands, 143 irreducible k-points): 5 s on 4 vCPUs (AMD EPYC).", "Together these used 5.1 vCPU-hours."]}}